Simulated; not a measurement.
{"formula": "BaSr2Sb2", "space_group": "P-3m1", "property": "infrared spectrum", "method": {"name": "r²SCAN+rVV10, from the harmonic vibrations at Γ and the Born charges, with the response to a field in r²SCAN", "program": "dft", "known_error": "In our tests of r²SCAN on 200 measured infrared and Raman lines of 41 crystals, half of the frequencies were within 1.6% and nine in ten within 7%, soft ones worst, but no intensity was compared with a measurement."}, "notes": ["By symmetry, the optical modes are 2A1g + 2Eg, seen in Raman spectra alone; and 2A2u + 2Eu, seen in infrared spectra alone.", "The lines are at their harmonic, transverse frequencies. Stability away from Γ wasn't calculated. Intensities are areas, averaged over directions and for a mole of the formula as it's written. A relative one has the largest as 100, and is null where symmetry forbids the line. Brackets give the direction of the field that is absorbed. Only the main shares of the kinetic energy are given. A line with no motion named may still stretch bonds.", "The values leave out spin–orbit coupling.", "The remaining notes are on the crystal's structure and ground state.", "The gap in r²SCAN+rVV10 is typically 20 to 30% too narrow, by our tests."], "values": {"infrared_active_lines": 4, "strongest_line_cm-1": 134, "its_intensity_km_per_mol": 422, "total_intensity_km_per_mol": 823, "highest_polar_longitudinal_frequency_cm-1": 162, "lines": [{"frequency_cm-1": 66, "symmetry": "Eg", "relative_intensity": null, "raman_active": true, "kinetic_energy": "Sb 65%, Sr 35%"}, {"frequency_cm-1": 72, "symmetry": "Eu (⊥ c)", "relative_intensity": 30, "raman_active": false, "kinetic_energy": "Ba 75%"}, {"frequency_cm-1": 90, "symmetry": "A2u (∥ c)", "relative_intensity": 45, "raman_active": false, "kinetic_energy": "Ba 50%, Sb 47%"}, {"frequency_cm-1": 97, "symmetry": "A1g", "relative_intensity": null, "raman_active": true, "kinetic_energy": "Sb 99%"}, {"frequency_cm-1": 105, "symmetry": "A1g", "relative_intensity": null, "raman_active": true, "kinetic_energy": "Sr 99%"}, {"frequency_cm-1": 108, "symmetry": "A2u (∥ c)", "relative_intensity": 21, "raman_active": false, "kinetic_energy": "Sr 65%, Ba 25%", "motion": "stretches Sr–Sb"}, {"frequency_cm-1": 134, "symmetry": "Eu (⊥ c)", "relative_intensity": 100, "raman_active": false, "kinetic_energy": "Sr 57%, Sb 43%", "motion": "stretches Sr–Sb"}, {"frequency_cm-1": 138, "symmetry": "Eg", "relative_intensity": null, "raman_active": true, "kinetic_energy": "Sr 65%, Sb 35%", "motion": "stretches Sr–Sb"}]}, "structure": {"cell": {"a": 5.442, "c": 8.195}, "sites": [["Ba", "1a", 0, 0, 0], ["Sr", "2d", "1/3", "2/3", 0.3485], ["Sb", "2d", "1/3", "2/3", 0.765]], "relaxed_in": "r²SCAN+rVV10", "starting_structure": "a calculated one, made by putting other elements into a structure from the Materials Project or the Crystallography Open Database and relaxing it with the learned potential PET-OMat"}, "ground_state": {"method": "r²SCAN+rVV10", "program": "dft", "energy_above_hull_meV_per_atom": 7, "magnetic_order": "none"}, "notes_on_the_results": {"notes": ["The Born charges, as means over directions and each element's atoms, are 2.41 for Ba, 1.88 for Sr and −3.09 for Sb."]}, "run_times": {"this_property": ["r²SCAN+rVV10 finite-difference Γ-point phonons with their ground state (5 atoms, 100 k-points): 6.5 min on 4 vCPUs (AMD EPYC 7R43).", "r²SCAN DFPT permittivity and Born charges with their ground state (5 atoms, 100 k-points, 144-point k-mesh for the field's response in a reduced basis): 3.2 min on 4 vCPUs (Intel Xeon 6975P-C).", "Together these used 39 vCPU-minutes."]}}